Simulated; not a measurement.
{"formula": "Hf2Zn3Ga3", "space_group": "Pmmm", "property": "plasma frequency and Fermi velocity", "method": {"name": "r²SCAN", "program": "The DFT code and BoltzTraP2 26.3.1", "known_error": "In our tests on 28 metals, its plasma frequencies missed the measured ones by 13% in the median and were mostly too high, most of all in the magnets Fe and FeSn, at 1.7 and 2.6 times the measured."}, "notes": ["BoltzTraP2 interpolated the bands from 661 irreducible k-points. The sums over the Fermi surface are at 300 K, without spin–orbit coupling. The plasma frequency is Drude's, unscreened. All electrons are taken to have one mean free path λ, which isn't calculated. Correlations that make electrons heavier are left out."], "structure": {"cell": {"a": 3.999, "b": 4.046, "c": 7.937}, "sites": [["Hf", "2q", 0, 0, 0.2535], ["Zn", "1e", 0, 0.5, 0], ["Zn", "2t", 0.5, 0.5, 0.2413], ["Ga", "1b", 0.5, 0, 0], ["Ga", "1d", 0.5, 0, 0.5], ["Ga", "1g", 0, 0.5, 0.5]], "relaxed_in": "r²SCAN", "starting_structure": "a calculated one from the Open Quantum Materials Database"}, "values": {"plasma_frequency_eV": 5.57, "rms_fermi_velocity_1e5_m_per_s": 8.87, "resistivity_times_mean_free_path_1e-16_ohm_m2": 15.0, "lowest_plasma_frequency_eV": 5.43, "highest_plasma_frequency_eV": 5.72, "resistivity_times_mean_free_path_along_best_axis_1e-16_ohm_m2": 13.8, "resistivity_times_mean_free_path_along_worst_axis_1e-16_ohm_m2": 17.7}, "ground_state": {"method": "r²SCAN", "program": "dft", "energy_above_hull_meV_per_atom": 0, "magnetic_order": "none"}, "notes_on_the_results": {"notes": ["The plasma frequency is 5.72 eV along a, 5.56 along b and 5.43 along c, with a root mean square of 5.57. On their own k-mesh, these sums have 0.24 states per eV and atom at the Fermi level.", "The resistivity times λ is 13.8 × 10⁻¹⁶ Ω m² along a, 14.0 along b and 17.7 along c, with a harmonic mean of 15.0."]}, "run_times": {"this_property": ["r²SCAN single point with band energies (8 atoms, 392 k-points, bands at 107 k-points): 21 s on 4 vCPUs (AMD EPYC).", "r²SCAN single point with band energies, 4 runs (8 atoms, 392 k-points): from 10 s (bands at 272 k-points) to 16 s (bands at 661 k-points) on 16 vCPUs (AMD EPYC), summing to 51 s.", "BoltzTraP2, band interpolation and Boltzmann transport, 3 runs (8 atoms, 5 bands): from 7 s (107 irreducible k-points) to 15 s (661 irreducible k-points) on 4 vCPUs, summing to 34 s.", "Together these used 17 vCPU-minutes."]}}